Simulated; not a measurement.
{"material": "amorphous Hf₀.₇Ta₀.₃O₂.₁₅ on Ge", "family": "amorphous insulators on silicon, germanium and other cubic channels", "design": {"channel": "Ge", "host": "Hf", "guest": "Ta", "share": 0.3, "nitrogen": 0}, "what": "one cell of amorphous Hf₀.₇Ta₀.₃O₂.₁₅", "formula": "Hf23Ta10O71", "method": "Quenched from the melt with the learned potential PET-MAD, which also gave the vibrations, and relaxed with its cell in r²SCAN (our DFT code). The gap with vibrations is from one snapshot, so its difference from the gap at rest is noisy. A gap is at Γ. It passes over one filled level for every 20 anions, and up to as many empty ones that are spread over fewer than ten atoms. The optical permittivity is from r²SCAN in VASP.", "check_against_measurements": {"summary": "This method failed its check, against internal photoemission from one group on 12 channels and photoemission from seven groups on silicon. Between channels, a change in the insulator's conduction edge over the channel's valence edge was 0.68 eV off (root mean square), where 0.5 was allowed and predicting no change gives 0.70. A change of insulator was 0.69 eV off for electrons, against 0.64, and 0.87 for holes, against 0.92. Without silica, both were about twice as far off as predicting no change. Against internal photoemission, the conduction edges of insulators other than silica lay 0.5 eV too low on silicon, on average, and 0.5 eV too high on germanium. Barriers for holes were 0.7 eV too high on average, and Al₂O₃'s and HfO₂'s on silicon 0.9 to 2.3 eV too high. Nine of the alloy channels weren't compared, SiGe among them. The channel's gap, which the barrier for electrons subtracts, is unchecked, as are the density, the permittivity and the bonds.", "properties": {}}, "caveats": ["By our own rule, a cell is partly crystallised if its cations' strongest Bragg peak is over half a perfect crystal's. Glassy ones have 0.15 to 0.4 of it, and some lie between.", "The hybrid's gaps of these glasses can miss those of real films by about 2 eV either way. Silica's is 9.9 eV against a measured 8.9 (Afanas'ev and Stesmans, 2000)."], "quench_ps": 13.8, "partly_crystallised": false, "density_g_cm3": 7.931, "optical_permittivity_zz": 3.985, "gap_ev": {"r2scan": 4.508, "hse06": 5.483, "dielectric_dependent_pbe0": 6.261, "dielectric_dependent_pbe0_with_vibrations": 6.119}, "cations": {"Hf": {"anions_around": 6.217, "median_bond_angstrom": 2.104}, "Ta": {"anions_around": 5.3, "median_bond_angstrom": 1.938}}, "largest_force_left_ev_angstrom": 0.052, "structure_from_learned_potential": {"lattice_angstrom": [[11.416, 0.0, 0.0], [0.0, 11.416, 0.0], [0.0, 0.0, 11.416]], "sites_fractional": [["Hf", 0.1757, 0.9081, 0.2965], ["O", 0.8128, 0.3201, 0.8515], ["O", 0.976, 0.5755, 0.4059], ["Hf", 0.7634, 0.1479, 0.912], ["O", 0.6764, 0.297, 0.0533], ["O", 0.9201, 0.4042, 0.0894], ["O", 0.4467, 0.1241, 0.5224], ["O", 0.9337, 0.1667, 0.9947], ["O", 0.2301, 0.2194, 0.6063], ["O", 0.8067, 0.1016, 0.239], ["O", 0.2069, 0.939, 0.1068], ["O", 0.3129, 0.3276, 0.8031], ["O", 0.4834, 0.4135, 0.976], ["O", 0.5992, 0.2028, 0.8551], ["Ta", 0.9124, 0.3502, 0.6862], ["Hf", 0.0526, 0.033, 0.0414], ["O", 0.2227, 0.5288, 0.9128], ["O", 0.3442, 0.0836, 0.8061], ["Hf", 0.3408, 0.9807, 0.536], ["Hf", 0.2751, 0.4623, 0.2832], ["O", 0.8062, 0.4717, 0.6385], ["Hf", 0.087, 0.8308, 0.5903], ["Hf", 0.9898, 0.4508, 0.2633], ["O", 0.8138, 0.8609, 0.2968], ["O", 0.62, 0.9463, 0.2793], ["O", 0.1289, 0.4161, 0.3699], ["O", 0.5877, 0.4091, 0.2279], ["Ta", 0.5804, 0.5587, 0.3066], ["O", 0.451, 0.9729, 0.1042], ["O", 0.792, 0.7032, 0.4474], ["O", 0.2877, 0.032, 0.3625], ["O", 0.4834, 0.7209, 0.0675], ["Hf", 0.3825, 0.7238, 0.407], ["Hf", 0.9312, 0.7394, 0.3225], ["O", 0.0754, 0.78, 0.2079], ["Ta", 0.6339, 0.6813, 0.0128], ["O", 0.422, 0.6766, 0.7681], ["O", 0.1376, 0.5064, 0.1599], ["Ta", 0.3628, 0.2639, 0.5231], ["Hf", 0.3048, 0.3856, 0.9642], ["O", 0.2474, 0.8307, 0.4714], ["Hf", 0.4994, 0.2852, 0.1291], ["Hf", 0.2491, 0.9243, 0.7981], ["Ta", 0.351, 0.8333, 0.0768], ["O", 0.6651, 0.0474, 0.0198], ["O", 0.3424, 0.3323, 0.3779], ["Hf", 0.7484, 0.4368, 0.132], ["O", 0.0193, 0.3961, 0.5725], ["O", 0.7023, 0.5222, 0.9777], ["Ta", 0.5354, 0.8105, 0.7385], ["Hf", 0.9888, 0.3294, 0.9401], ["Hf", 0.457, 0.0071, 0.2793], ["Hf", 0.8059, 0.5315, 0.4773], ["O", 0.238, 0.6074, 0.4024], ["O", 0.0273, 0.2447, 0.7729], ["O", 0.7251, 0.7998, 0.0631], ["O", 0.5521, 0.4806, 0.7538], ["O", 0.9976, 0.4647, 0.8126], ["O", 0.2425, 0.7062, 0.0682], ["O", 0.4093, 0.1955, 0.0089], ["O", 0.946, 0.9161, 0.636], ["O", 0.3397, 0.828, 0.2555], ["O", 0.4345, 0.3837, 0.5971], ["O", 0.9504, 0.0915, 0.4759], ["O", 0.6263, 0.7223, 0.8563], ["O", 0.1863, 0.979, 0.6361], ["O", 0.2364, 0.5294, 0.664], ["Ta", 0.0861, 0.6545, 0.0935], ["O", 0.4962, 0.1685, 0.2538], ["O", 0.6366, 0.5078, 0.4495], ["O", 0.3405, 0.3747, 0.1456], ["O", 0.437, 0.6231, 0.5421], ["O", 0.6809, 0.6051, 0.1807], ["O", 0.8084, 0.0564, 0.7757], ["O", 0.1568, 0.7786, 0.761], ["O", 0.3706, 0.8821, 0.9191], ["O", 0.9384, 0.6179, 0.1837], ["O", 0.0389, 0.8471, 0.4138], ["O", 0.4692, 0.897, 0.4415], ["O", 0.8149, 0.4479, 0.3093], ["O", 0.1301, 0.03, 0.8815], ["O", 0.5699, 0.953, 0.8085], ["Hf", 0.7529, 0.9534, 0.1481], ["Hf", 0.1145, 0.601, 0.798], ["O", 0.1555, 0.2757, 0.9654], ["O", 0.3893, 0.8828, 0.676], ["O", 0.0479, 0.655, 0.6155], ["O", 0.4162, 0.575, 0.2877], ["Hf", 0.6682, 0.8484, 0.4293], ["O", 0.0285, 0.6698, 0.9447], ["Hf", 0.622, 0.3848, 0.8755], ["Hf", 0.2036, 0.1981, 0.7856], ["Ta", 0.8483, 0.0485, 0.6133], ["Hf", 0.4869, 0.0633, 0.9246], ["O", 0.5625, 0.7208, 0.3558], ["O", 0.979, 0.2751, 0.2837], ["O", 0.062, 0.0434, 0.2356], ["O", 0.7285, 0.9902, 0.5246], ["Hf", 0.123, 0.5285, 0.5159], ["O", 0.8366, 0.2229, 0.6164], ["O", 0.6191, 0.7968, 0.6031], ["Ta", 0.4122, 0.5399, 0.6776], ["Ta", 0.9434, 0.1255, 0.3179], ["O", 0.9147, 0.9432, 0.0645]]}, "structure_after_r2scan": {"lattice_angstrom": [[11.426, 0.183, 0.106], [0.183, 11.445, 0.291], [0.106, 0.291, 11.299]], "sites_fractional": [["Hf", 0.1732, 0.9005, 0.2887], ["O", 0.8303, 0.315, 0.862], ["O", 0.9776, 0.5804, 0.4065], ["Hf", 0.7873, 0.1388, 0.9322], ["O", 0.6877, 0.2948, 0.0588], ["O", 0.926, 0.4076, 0.0966], ["O", 0.434, 0.1185, 0.5237], ["O", 0.9594, 0.1794, 0.0039], ["O", 0.2298, 0.2519, 0.6104], ["O", 0.8, 0.1008, 0.2273], ["O", 0.2045, 0.931, 0.0988], ["O", 0.3384, 0.3559, 0.7931], ["O", 0.5029, 0.4206, 0.9738], ["O", 0.6211, 0.2099, 0.8554], ["Ta", 0.9087, 0.3417, 0.6936], ["Hf", 0.0478, 0.0253, 0.0345], ["O", 0.2349, 0.5438, 0.9081], ["O", 0.3431, 0.0913, 0.8104], ["Hf", 0.3363, 0.9756, 0.5215], ["Hf", 0.2749, 0.4687, 0.2797], ["O", 0.7895, 0.4622, 0.6685], ["Hf", 0.0872, 0.8353, 0.5863], ["Hf", 0.9907, 0.4485, 0.2731], ["O", 0.8078, 0.8631, 0.3006], ["O", 0.6091, 0.9362, 0.2716], ["O", 0.1327, 0.4149, 0.3785], ["O", 0.5962, 0.3973, 0.2419], ["Ta", 0.5898, 0.545, 0.3236], ["O", 0.44, 0.9666, 0.0796], ["O", 0.7904, 0.6994, 0.4575], ["O", 0.28, 0.0262, 0.346], ["O", 0.4889, 0.7174, 0.0696], ["Hf", 0.3834, 0.7149, 0.4069], ["Hf", 0.9283, 0.7392, 0.3247], ["O", 0.056, 0.7937, 0.1937], ["Ta", 0.6421, 0.6783, 0.0186], ["O", 0.4204, 0.6601, 0.7654], ["O", 0.1335, 0.5007, 0.1605], ["Ta", 0.3645, 0.2677, 0.5168], ["Hf", 0.3236, 0.4022, 0.9638], ["O", 0.2449, 0.8253, 0.4697], ["Hf", 0.5096, 0.2893, 0.1308], ["Hf", 0.2428, 0.9363, 0.7887], ["Ta", 0.3482, 0.8213, 0.0675], ["O", 0.6558, 0.0533, 0.0236], ["O", 0.3392, 0.3238, 0.3646], ["Hf", 0.7534, 0.4311, 0.1395], ["O", 0.9823, 0.4196, 0.561], ["O", 0.7164, 0.521, 0.9812], ["Ta", 0.5198, 0.8001, 0.7465], ["Hf", 0.0024, 0.3458, 0.9461], ["Hf", 0.4459, 0.9964, 0.2573], ["Hf", 0.8158, 0.5267, 0.4989], ["O", 0.2303, 0.6109, 0.3925], ["O", 0.0426, 0.262, 0.7749], ["O", 0.729, 0.7986, 0.0626], ["O", 0.5554, 0.4683, 0.746], ["O", 0.0024, 0.4787, 0.818], ["O", 0.2468, 0.6906, 0.1013], ["O", 0.4191, 0.2119, 0.0043], ["O", 0.9408, 0.9151, 0.6399], ["O", 0.3414, 0.8251, 0.2516], ["O", 0.4435, 0.3851, 0.5759], ["O", 0.9296, 0.0812, 0.468], ["O", 0.6252, 0.713, 0.8579], ["O", 0.1819, 0.9866, 0.6207], ["O", 0.2273, 0.5246, 0.6624], ["Ta", 0.0841, 0.6587, 0.0976], ["O", 0.491, 0.1564, 0.243], ["O", 0.6476, 0.499, 0.4701], ["O", 0.3544, 0.3915, 0.1423], ["O", 0.4239, 0.6147, 0.5464], ["O", 0.6801, 0.596, 0.1846], ["O", 0.8076, 0.0577, 0.7852], ["O", 0.153, 0.7897, 0.7542], ["O", 0.3383, 0.8373, 0.905], ["O", 0.9386, 0.6194, 0.1876], ["O", 0.036, 0.8443, 0.4076], ["O", 0.4662, 0.889, 0.4338], ["O", 0.8166, 0.4524, 0.3217], ["O", 0.1277, 0.0405, 0.8776], ["O", 0.5471, 0.9403, 0.8231], ["Hf", 0.7428, 0.9489, 0.1487], ["Hf", 0.1169, 0.6114, 0.7946], ["O", 0.1754, 0.2986, 0.9569], ["O", 0.3833, 0.8871, 0.6733], ["O", 0.0487, 0.6621, 0.613], ["O", 0.4251, 0.5602, 0.3054], ["Hf", 0.6593, 0.842, 0.4348], ["O", 0.0371, 0.6834, 0.9454], ["Hf", 0.6445, 0.3888, 0.8719], ["Hf", 0.222, 0.2252, 0.791], ["Ta", 0.8367, 0.0418, 0.6172], ["Hf", 0.5031, 0.0833, 0.917], ["O", 0.567, 0.7087, 0.3621], ["O", 0.9752, 0.2721, 0.2899], ["O", 0.0534, 0.037, 0.2266], ["O", 0.7183, 0.9814, 0.5335], ["Hf", 0.1216, 0.5301, 0.5165], ["O", 0.8444, 0.2188, 0.6211], ["O", 0.6043, 0.7909, 0.6088], ["Ta", 0.4079, 0.5191, 0.6856], ["Ta", 0.9339, 0.1215, 0.3089], ["O", 0.8852, 0.9765, 0.0293]]}, "run_times": ["r²SCAN and HSE06 on the channel's crystal in our DFT code (8 atoms): 44 s on 16 vCPUs (Intel Xeon).", "melt, quench and vibrations of the glass with PET-MAD, 6 runs (104 atoms): 1,465 to 3,469 s each on 4 vCPUs (AMD EPYC, Intel Xeon).", "r²SCAN relaxation of the glass in our DFT code, 6 runs (104 atoms): 164 to 480 s each on 16 vCPUs (AMD EPYC).", "levels of the glass in our DFT code, once with HSE06 and twice with dielectric-dependent PBE0, 6 runs (104 atoms): 425 to 805 s each on 16 vCPUs (AMD EPYC, Intel Xeon).", "melt and quench of the insulator on the channel with PET-MAD, 10 runs (230 atoms): 439 to 1,492 s each on 16 vCPUs (AMD EPYC, Intel Xeon).", "r²SCAN relaxation of the stack in our DFT code, 10 runs (230 atoms): 470 to 697 s each on 16 vCPUs (AMD EPYC, Intel Xeon)."]}